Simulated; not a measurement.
{"formula": "MgCoRuP2", "space_group": "I-4m2", "property": "plasma frequency and Fermi velocity", "method": {"name": "r²SCAN", "program": "The DFT code and BoltzTraP2 26.3.1", "known_error": "In our tests on 28 metals, its plasma frequencies missed the measured ones by 13% in the median and were mostly too high, most of all in the magnets Fe and FeSn, at 1.7 and 2.6 times the measured."}, "notes": ["BoltzTraP2 interpolated the bands from 264 irreducible k-points. The sums over the Fermi surface are at 300 K, without spin–orbit coupling. The plasma frequency is Drude's, unscreened. All electrons are taken to have one mean free path λ, which isn't calculated. Correlations that make electrons heavier are left out.", "The remaining notes are on the crystal's structure and ground state.", "r²SCAN puts the magnetic metals Cr, Fe and Co too low in energy beside many of their compounds, so one that has been made can seem unstable, most of all where that element is among its competing phases."], "structure": {"cell": {"a": 3.863, "c": 9.194}, "sites": [["Mg", "2a", 0, 0, 0], ["Co", "2c", 0, 0.5, 0.25], ["Ru", "2d", 0, 0.5, 0.75], ["P", "4e", 0, 0, 0.3791]], "relaxed_in": "r²SCAN", "starting_structure": "a calculated one from the Alexandria database"}, "values": {"plasma_frequency_eV": 3.75, "rms_fermi_velocity_1e5_m_per_s": 5.18, "resistivity_times_mean_free_path_1e-16_ohm_m2": 18.8, "lowest_plasma_frequency_eV": 3.73, "highest_plasma_frequency_eV": 3.78, "resistivity_times_mean_free_path_along_best_axis_1e-16_ohm_m2": 17.8, "resistivity_times_mean_free_path_along_worst_axis_1e-16_ohm_m2": 19.3}, "ground_state": {"method": "r²SCAN", "program": "dft", "energy_above_hull_meV_per_atom": 57, "magnetic_order": "none"}, "notes_on_the_results": {"notes": ["The plasma frequency is 3.73 eV in the ab plane and 3.78 along c, with a root mean square of 3.75. On their own k-mesh, these sums have 0.28 states per eV and atom at the Fermi level.", "The resistivity times λ is 19.3 × 10⁻¹⁶ Ω m² in the ab plane and 17.8 along c, with a harmonic mean of 18.8."]}, "run_times": {"this_property": ["r²SCAN single point with band energies, 3 runs (5 atoms, 600 k-points): from 12 s (bands at 108 k-points) to 21 s (bands at 320 k-points) on 4 vCPUs (AMD EPYC), summing to 50 s.", "BoltzTraP2, band interpolation and Boltzmann transport, 2 runs (5 atoms, 3 bands): 6 s (108 irreducible k-points) and 6 s (264 irreducible k-points) on 4 vCPUs (AMD EPYC).", "Together these used 4.1 vCPU-minutes."]}}